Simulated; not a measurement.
{"property": "how strain changes a hop's barrier", "host": "bcc Nb", "formula": "Nb", "defect": "Zn on a site of Nb paired with a vacancy of Nb", "symbol": "Zn_Nb–v_Nb", "method": "Plane-wave PAW DFT, in a supercell of 128 sites with 4×4×4 k-points, Methfessel–Paxton smearing of 0.2 eV and the defect's own symmetry, at 0 K and without vibrations, dispersion or spin–orbit coupling. The starts are the lowest form and the highest saddle of the lowest path for long-range travel that a search with elastic bands had found in r²SCAN, without strain and with an older build. That path keeps the vacancy within 4.7 Å of the guest. PBEsol relaxed the atoms to 0.005 eV/Å without strain, and to 0.01 at each strain of the series. The saddle, to twice those forces, came from a minimum-mode search on 2×2×2 k-points that tested its curvature and order once but not its ends, and was mostly followed by relaxations across that mode and our own Newton steps along it. r²SCAN and RPBE each moved the atoms again, without strain. Each method has its own lattice and elastic constants, and its cutoff's middle is 390 eV in PBEsol, 450 eV in r²SCAN and 390 eV in RPBE. Each relaxed cell was searched for lower electronic states of that symmetry. A strained one starts from the unstrained structure and magnetic order, so another form may come lower under strain. Dipoles come from the stress less the perfect supercell's, averaged over the defect's own symmetry.", "known_error": "This kind missed its check against measurements. The main methods missed five measured migration volumes, all small and four of them in metals, by 93% of their mean size on average, and one in its sign. PBEsol came within 15% on average of ten activation volumes of diffusion in Cu, Ag, Au and Al, but those are mostly the vacancy's formation. Five interstitials' anisotropies at rest in bcc metals came within 4% on average, though four were measured only as one range. No compound or saddle's anisotropy was checked. The k-mesh suits the barrier and the migration volume, in which its error mostly cancels, but is coarse for each state's own relaxation volume and dipole. ", "definitions": "Strain and stress are positive in tension. The conventional cell's a lies along x and its b in the plane of x and y, and tensors are listed as xx, yy, zz, yz, xz and xy. The elastic dipole is minus the formation energy's slope in the strain, with the atoms' chemical potentials fixed. The relaxation volume is that energy's slope in the pressure, where 1 Å³ is 6.24 meV/GPa. It's the crystal's change of volume at a fixed number of sites. An atom's listed neighbours are only its nearest, and may leave out bonds that are over about a tenth longer. So these volumes and the series leave out the new site that a vacancy's atom may take elsewhere, which its formation volume and enthalpy would include. The barrier is the saddle's energy over the lowest form's, which needn't lie beside it, and leaves out the defect's formation. The migration dipole is the saddle's less the mean over the lowest form's orientations, and a positive migration volume means that pressure raises the barrier. Under biaxial strain the crystal is a film on the named plane with a free face, and under uniaxial stress a bar along the named direction with free sides, both by linear elasticity. Slopes are for the printed orientation under each equivalent plane or direction. The series takes at each sign the one that lowers the energy most, as if the defect could turn, and does so for the form and the saddle separately, so it gives the easiest copy of this hop, which needn't be enough for long-range travel. The barrier's slopes hold only while a strain splits the lowest form's orientations by less than kT.", "notes": ["PBEsol's C44 for niobium is about half the measured one.", "The test that the saddle is of first order didn't settle."], "host_crystal": {"space_group": "Im-3m", "a_b_c_Å": {"PBEsol": [3.271, 3.271, 3.271], "r²SCAN": [3.303, 3.303, 3.303], "RPBE": [3.329, 3.329, 3.329]}, "volume_per_atom_Å3": {"PBEsol": 17.51, "r²SCAN": 18.02, "RPBE": 18.45}, "bulk_modulus_GPa": {"PBEsol": 182, "r²SCAN": 175, "RPBE": 163}, "elastic_constants_in_PBEsol_GPa": {"C11": 265, "C12": 141, "C44": 15}}, "lowest_form": {"structure_in_PBEsol": {"point_group_within_0.04_Å": "4mm", "in_words": "One Zn has 8 Nb at 2.80 to 2.83 Å and 1 Nb at 3.11 Å, and lies on a site of Nb, which in the perfect crystal has 8 neighbours at a mean 2.83 Å. A site of Nb, which in the perfect crystal has 8 neighbours at a mean 2.83 Å, is empty, with 8 Nb at 2.66 to 2.73 Å from its middle.", "nearest_atoms_Å": ["Zn -1.69 0.00 0.00", "Nb 0.14 1.53 -1.53", "Nb 0.14 1.53 1.53", "Nb 0.14 -1.53 -1.53", "Nb 0.14 -1.53 1.53", "Nb 3.27 1.57 -1.57", "Nb 3.27 1.57 1.57", "Nb 3.27 -1.57 -1.57", "Nb 3.27 -1.57 1.57", "Nb -3.21 -1.66 -1.66", "Nb -3.21 -1.66 1.66", "Nb -3.21 1.66 -1.66", "Nb -3.21 1.66 1.66", "Nb -4.80 0.00 0.00"]}, "Bader_charges_and_volumes_in_PBEsol": "Zn -0.70 e and 16.4 Å³", "elastic_dipole_eV": {"PBEsol": [-11.3, -14.5, -14.5, 0.0, 0.0, 0.0], "r²SCAN": [-11.1, -14.0, -14.0, 0.0, 0.0, 0.0], "RPBE": [-9.8, -12.4, -12.4, 0.0, 0.0, 0.0]}, "relaxation_volume_Å3": {"PBEsol": -11.8, "r²SCAN": -11.9, "RPBE": -11.4}}, "saddle": {"structure_in_PBEsol": {"point_group_within_0.04_Å": "-3m", "in_words": "One Zn lies between the sites, with 6 Nb at 2.78 Å. A site of Nb, which in the perfect crystal has 8 neighbours at a mean 2.83 Å, is empty, with 1 Nb at 2.58 Å and 6 Nb at 2.74 to 2.88 Å from its middle. A second has the same distances.", "nearest_atoms_Å": ["Zn 0.00 0.00 0.00", "Nb -2.31 -2.31 2.31", "Nb 2.31 2.31 -2.31", "Nb -2.35 -2.35 -0.86", "Nb 2.35 -0.86 -2.35", "Nb 2.35 2.35 0.86", "Nb 0.86 -2.35 2.35", "Nb -0.86 2.35 -2.35", "Nb -2.35 0.86 2.35", "Nb 2.53 -0.82 0.82", "Nb -2.53 0.82 -0.82", "Nb -0.82 2.53 0.82", "Nb 0.82 0.82 2.53", "Nb 0.82 -2.53 -0.82", "Nb -0.82 -0.82 -2.53"]}, "Bader_charges_and_volumes_in_PBEsol": "Zn -0.41 e and 17.9 Å³", "elastic_dipole_eV": {"PBEsol": [-11.1, -11.1, -11.1, 1.6, 1.6, -1.6], "r²SCAN": [-10.8, -10.8, -10.8, 2.4, 2.4, -2.4], "RPBE": [-9.3, -9.3, -9.3, 1.7, 1.7, -1.7]}, "relaxation_volume_Å3": {"PBEsol": -9.8, "r²SCAN": -9.9, "RPBE": -9.2}}, "hop": {"largest_moves_between_its_ends": "Zn by (1.6, 1.6, -1.6) Å", "barrier_eV": {"PBEsol": 0.64, "r²SCAN": 0.74, "RPBE": 0.59}, "migration_dipole_eV": {"PBEsol": [2.3, 2.3, 2.3, 1.6, 1.6, -1.6], "r²SCAN": [2.2, 2.2, 2.2, 2.4, 2.4, -2.4], "RPBE": [2.2, 2.2, 2.2, 1.7, 1.7, -1.7]}, "migration_volume_Å3": {"PBEsol": 2.0, "r²SCAN": 2.0, "RPBE": 2.2}, "slopes_of_the_barrier": {"meV_per_%_of_biaxial_strain": {"(1 1 0), (1 0 -1), (0 1 -1)": {"PBEsol": -52, "r²SCAN": -70, "RPBE": -55}, "(1 -1 0), (1 0 1), (0 1 1)": {"PBEsol": 30, "r²SCAN": 50, "RPBE": 32}}, "meV_per_%_of_strain_under_uniaxial_stress": {"[1 0 0], [0 1 0], [0 0 1]": {"PBEsol": -7, "r²SCAN": -7, "RPBE": -7}}}, "classical_rates_with_an_assumed_prefactor_of_1e13_per_s": {"at_400_°C": {"log10_of_hops_per_s": {"PBEsol": 8.2, "r²SCAN": 7.5, "RPBE": 8.6}, "factor_at_1_GPa_of_pressure": {"PBEsol": 0.81, "r²SCAN": 0.8, "RPBE": 0.79}, "range_of_the_methods_in_decades": 1.1}}}, "agreement_of_the_methods": "Each of the defect's volumes and slopes has 3 methods. Of the 5 that aren't close to zero, they agree on every sign, and their range is a median 8% of the largest size.", "series_in_PBEsol": {"hydrostatic_pressure": {"volume_change_%": [-1.5, 0.0, 1.5], "pressure_GPa": [2.82, 0.0, -2.65], "lowest_form": {"mean_distance_from_Zn_to_its_9_nearest_Nb_Å": [2.83, 2.849, 2.868], "mean_distance_from_an_empty_site_of_Nb_to_its_neighbours_Å": [2.671, 2.691, 2.712]}, "saddle": {"mean_distance_from_Zn_to_its_6_nearest_Nb_Å": [2.763, 2.781, 2.8], "mean_distance_from_an_empty_site_of_Nb_to_its_neighbours_less_any_that_has_left_its_site_Å": [2.753, 2.774, 2.795]}, "barrier_eV": [0.67, 0.635, 0.601]}, "biaxial_strain_on_(1 1 0)_unless_another_is_named": {"strain_%": [-2.0, -1.0, 0.0, 1.0, 2.0], "stress_GPa": [-2.98, -1.47, 0.0, 1.09, 1.8], "volume_change_per_unit_strain": 0.49, "lowest_form": {"plane": ["(1 1 0)", "(1 1 0)", null, "(0 1 -1)", "(0 1 -1)"], "mean_distance_from_Zn_to_its_9_nearest_Nb_Å": [2.84, 2.844, 2.849, 2.858, 2.867], "mean_distance_from_an_empty_site_of_Nb_to_its_neighbours_Å": [2.675, 2.683, 2.691, 2.697, 2.703]}, "saddle": {"plane": ["(1 -1 0)", "(1 -1 0)", null, "(1 1 0)", "(1 1 0)"], "mean_distance_from_Zn_to_its_6_nearest_Nb_Å": [2.779, 2.781, 2.781, 2.791, 2.794], "mean_distance_from_an_empty_site_of_Nb_to_its_neighbours_less_any_that_has_left_its_site_Å": [2.764, 2.769, 2.774, 2.782, 2.788]}, "barrier_eV": [0.611, 0.617, 0.635, 0.608, 0.597]}, "uniaxial_stress_along_[1 0 0]_unless_another_is_named": {"strain_%": [-1.0, 0.0, 1.0], "stress_GPa": [-1.64, 0.0, 1.69], "volume_change_per_unit_strain": 0.3, "lowest_form": {"direction": ["[0 1 0]", null, "[1 0 0]"], "mean_distance_from_Zn_to_its_9_nearest_Nb_Å": [2.847, 2.849, 2.856], "mean_distance_from_an_empty_site_of_Nb_to_its_neighbours_Å": [2.687, 2.691, 2.694]}, "saddle": {"mean_distance_from_Zn_to_its_6_nearest_Nb_Å": [2.778, 2.781, 2.785], "mean_distance_from_an_empty_site_of_Nb_to_its_neighbours_less_any_that_has_left_its_site_Å": [2.769, 2.774, 2.778]}, "barrier_eV": [0.649, 0.635, 0.646]}}, "run_times": ["PBEsol relaxation and search for lower states of the perfect supercell, in the DFT code (128 atoms): 72 s on 32 vCPUs (AMD EPYC).", "PBEsol relaxation and search for lower states, in the DFT code (127 atoms): 338 s on 32 vCPUs (Intel Xeon).", "PBEsol relaxations and searches for lower states under strain of the perfect supercell, in the DFT code, 6 runs (128 atoms): 153 to 750 s each on 32 vCPUs (AMD EPYC, AMD EPYC 9755, Intel Xeon).", "PBEsol relaxations and searches for lower states under strain, in the DFT code, 3 runs (127 atoms): 687 to 2,046 s each on 32 vCPUs (AMD EPYC, Intel Xeon).", "PBEsol saddle search, in the DFT code (127 atoms): 2,476 s on 32 vCPUs (Intel Xeon).", "PBEsol saddle search and search for lower states, in the DFT code (127 atoms): 258 s on 32 vCPUs (AMD EPYC).", "PBEsol saddle searches and searches for lower states under strain, in the DFT code, 3 runs (127 atoms): 530 to 1,664 s each on 32 vCPUs (AMD EPYC, Intel Xeon).", "r²SCAN relaxation and search for lower states of the perfect supercell, in the DFT code (128 atoms): 108 s on 32 vCPUs (Intel Xeon).", "r²SCAN relaxation and search for lower states, in the DFT code (127 atoms): 878 s on 32 vCPUs (Intel Xeon).", "r²SCAN saddle search and search for lower states, in the DFT code (127 atoms): 927 s on 32 vCPUs (Intel Xeon).", "RPBE relaxation and search for lower states of the perfect supercell, in the DFT code (128 atoms): 79 s on 32 vCPUs (AMD EPYC).", "RPBE relaxation and search for lower states, in the DFT code (127 atoms): 508 s on 32 vCPUs (Intel Xeon).", "RPBE saddle search and search for lower states, in the DFT code (127 atoms): 491 s on 32 vCPUs (Intel Xeon)."]}